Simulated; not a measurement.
{"material": "LuB₂ on β-Ga₂O₃(010)", "family": "contacts to zinc oxide and gallium oxide", "design": {"semiconductor": "beta-Ga2O3", "face": "(010)", "contact": "LuB2"}, "name": "LuB₂ on β-Ga₂O₃(010)", "semiconductor": "beta-Ga2O3", "semiconductor_face": "(010)", "contact": "LuB2", "contact_structure": "relaxed from COD 1510749", "contact_space_group": "P6/mmm", "spin": "none, so any magnetic order is left out", "terminating_element": null, "segregated_element": null, "method": "Periodic cells of alternating semiconductor and contact, each with two interfaces and its own orientation of the contact, which takes the strain. The learned potential PET-MAD chose each cell's endings and arrangement. The DFT code then relaxed all but the semiconductor's middle in r²SCAN (PAW, 480 eV). That build's own runs of the bulk crystals set its energies and levels against tables of the crystals' lattices, energies of formation and HSE06 band edges. A barrier joins r²SCAN's Fermi level to the bulk's HSE06 band edges through the electrostatic potential in that middle. It and the interface energy are means of the cell's two interfaces. The interface energy is against the bulk semiconductor and the strained contact, whose strain energy is the learned potential's, at the chemical potentials given, which are in the middle of any range that is left free, and against the pure element for any added atoms. That with no reservoir has each cell at the potentials that favour it least, of those that the two crystals allow. A relaxation has settled once its forces are under 0.12 eV/Å and the next step promises under 0.03 eV, or once they are under 0.35 eV/Å and two steps have gained under 0.03 eV.", "check_against_measurements": {"summary": "This method failed its comparison with measurements on such contacts. Against published electron barriers of 28 contacts on ZnO and β-Ga₂O₃, it was 0.57 eV off (root mean square), and 0.28 eV too low on average. The difference between two contacts was 0.75 eV off, which is worse than the 0.25 eV of predicting none, as it makes barriers vary with the metal far more than measured ones do. Compounds and interface energies are unchecked. That comparison came before the search was made to favour stoichiometric faces, and a rerun of most of its cases was still worse than predicting none. The calculated gaps of ZnO and β-Ga₂O₃ are only 2.50 and 4.19 eV, against a measured 3.35 (as quoted in Allen's thesis, University of Canterbury, 2008) and 4.88 (as quoted by Mock et al., Physical Review B 96, 245205, 2017), so hole barriers are probably too low. So these values are this method's, and aren't known to be a real contact's.", "properties": {}}, "notes": ["the 4f electrons of Lu are held in the core, as for a trivalent atom", "every interface is clean and at 0 K; the search lets the outer 3 to 4 Å of each crystal mix, which for a reactive metal can take up most or all of the contact, as that may be only 11 Å thick", "the search is short and can miss the lowest arrangement, and the barriers have no image lowering or band bending", "the k-mesh is shifted to leave out the zone's centre, so states at a band's very edge aren't sampled; a negative barrier means that the Fermi level lies in the band, and its size is rough", "in choosing the cells, any more or less O than a stoichiometric face has was priced at whichever end of the semiconductor's range of chemical potentials favours it least"], "caution": "Some of these results are doubtful; see the notes after them.", "electron_barrier_eV": -0.03, "hole_barrier_eV": 4.22, "hse06_band_gap_eV": 4.19, "interface_energy_J_per_m2": -1.91, "interface_energy_with_no_reservoir_J_per_m2": 0.49, "values_are": "means over the cells", "cells_without_a_result": 0, "barrier_standard_error_eV": 0.27, "barrier_standard_error_is": "from the 0.27 eV by which such a contact's cells usually scatter", "chemical_potentials_against_the_elements_eV": {"Ga": -2.61, "O": -1.74, "Lu": -1.14, "B": -0.57}, "cells": [{"contact_face": "(0001)", "contact_strains_percent": [5.2, 3.7], "area_angstrom2": 69.1, "formula": "B56Ga56Lu37O90", "electron_barrier_eV": -0.03, "hole_barrier_eV": 4.22, "interface_energy_J_per_m2": -1.91, "rough_electron_barriers_at_the_semiconductors_upper_and_lower_faces_from_the_field_in_its_middle_eV": [-0.28, 0.21], "k_mesh": [6, 2, 1], "largest_force_eV_per_angstrom": 0.078, "relaxation_settled": true, "thickest_mixed_layer_angstrom": 2.4, "contact_atoms": 93, "contact_atoms_over_3.6_angstrom_from_the_semiconductors": 53, "structure_from_the_learned_potential": {"lattice_angstrom": [[5.808, 0.0, 0.0], [2.884, 11.902, 0.0], [0.984, 1.744, 40.052]], "species": ["B", "B", "B", "B", "B", "B", "B", "B", "B", "B", "B", "B", "B", "B", "Lu", "Lu", "Lu", "Lu", "Lu", "Lu", "Lu", "O", "O", "O", "O", "O", "Ga", "O", "Ga", "Ga", "Ga", "Lu", "Ga", "O", "O", "O", "O", "O", "O", "Ga", "O", "O", "Ga", "O", "O", "O", "Ga", "Ga", "Ga", "O", "Ga", "Ga", "Ga", "Ga", "O", "O", "O", "O", "O", "O", "Ga", "Ga", "Ga", "Ga", "O", "O", "O", "O", "O", "O", "Ga", "Ga", "Ga", "Ga", "O", "O", "O", "O", "O", "O", "Ga", "Ga", "Ga", "Ga", "O", "O", "O", "O", "O", "O", "Ga", "Ga", "Ga", "Ga", "O", "O", "O", "O", "O", "O", "Ga", "Ga", "Ga", "Ga", "O", "O", "O", "O", "O", "O", "Ga", "Ga", "Ga", "Ga", "O", "O", "O", "O", "O", "O", "Ga", "Ga", "Ga", "Ga", "O", "O", "O", "O", "O", "O", "Ga", "Ga", "Ga", "Ga", "O", "O", "O", "O", "O", "O", "Ga", "Ga", "O", "Ga", "Ga", "O", "O", "O", "O", "O", "Ga", "O", "O", "O", "Ga", "O", "O", "Ga", "Ga", "O", "Ga", "Lu", "Ga", "O", "O", "O", "O", "O", "O", "Lu", "Lu", "Lu", "Lu", "Lu", "Lu", "Lu", "B", "B", "B", "B", "B", "B", "B", "B", "B", "B", "B", "B", "B", "B", "Lu", "Lu", "Lu", "Lu", "Lu", "Lu", "Lu", "B", "B", "B", "B", "B", "B", "B", "B", "B", "B", "B", "B", "B", "B", "Lu", "Lu", "Lu", "Lu", "Lu", "Lu", "Lu", "B", "B", "B", "B", "B", "B", "B", "B", "B", "B", "B", "B", "B", "B", "Lu", "Lu", "Lu", "Lu", "Lu", "Lu", "Lu"], "cartesian_positions_angstrom": [[7.31, 9.446, -14.576], [4.424, 4.33, -14.565], [4.414, 7.748, -14.542], [4.406, 11.137, -14.476], [4.423, 0.922, -14.472], [1.498, 6.024, -14.47], [6.318, 7.759, -14.461], [3.413, 9.454, -14.453], [6.326, 4.336, -14.446], [1.513, 2.626, -14.447], [3.434, 6.03, -14.444], [0.55, 0.936, -14.429], [6.346, 11.128, -14.431], [3.43, 2.632, -14.411], [2.491, 7.772, -12.718], [2.521, 0.839, -12.657], [5.288, 2.643, -12.654], [5.292, 6.029, -12.632], [5.339, 9.444, -12.635], [2.53, 4.348, -12.59], [8.304, 11.212, -12.568], [7.312, 9.551, -11.728], [4.493, 4.311, -11.647], [4.401, 7.794, -11.496], [4.385, 11.142, -11.289], [4.388, 0.846, -11.27], [1.426, 2.36, -10.52], [1.967, 4.207, -10.428], [1.56, 6.237, -10.45], [7.399, 8.816, -10.022], [4.365, 10.842, -9.399], [4.884, 7.646, -9.337], [4.406, 1.148, -9.383], [5.852, 9.74, -9.207], [5.932, 5.836, -9.2], [2.842, 2.138, -9.146], [3.03, 6.143, -9.076], [5.994, 2.059, -9.12], [2.831, 9.834, -9.074], [3.018, 4.179, -8.898], [4.337, 0.08, -7.829], [4.405, 11.832, -7.809], [5.861, 4.874, -7.637], [4.267, 3.975, -7.567], [7.004, 8.078, -7.546], [1.626, 3.88, -7.556], [1.411, 1.847, -7.587], [7.262, 10.063, -7.556], [2.695, 7.056, -7.44], [4.278, 7.957, -7.368], [4.322, 10.89, -6.146], [4.372, 0.996, -6.151], [2.991, 4.024, -6.007], [5.671, 7.849, -6.055], [2.689, 10.069, -6.109], [5.988, 1.879, -6.128], [5.9, 9.911, -6.113], [2.794, 2.016, -6.134], [2.788, 5.928, -6.032], [5.839, 5.898, -6.109], [5.802, 4.873, -4.557], [2.89, 7.029, -4.557], [7.328, 10.013, -4.557], [1.364, 1.888, -4.557], [4.192, 3.996, -4.557], [4.5, 7.906, -4.557], [1.58, 3.888, -4.557], [7.111, 8.013, -4.557], [4.309, 0.045, -4.557], [4.382, 11.857, -4.557], [4.339, 10.824, -3.038], [4.352, 1.078, -3.038], [2.982, 4.062, -3.038], [5.709, 7.839, -3.038], [2.729, 9.947, -3.038], [5.962, 1.955, -3.038], [5.926, 9.839, -3.038], [2.766, 2.062, -3.038], [2.847, 5.996, -3.038], [5.844, 5.906, -3.038], [5.802, 4.873, -1.519], [2.89, 7.029, -1.519], [7.328, 10.013, -1.519], [1.364, 1.888, -1.519], [4.192, 3.996, -1.519], [4.5, 7.906, -1.519], [1.58, 3.888, -1.519], [7.111, 8.013, -1.519], [4.309, 0.045, -1.519], [4.382, 11.857, -1.519], [4.339, 10.824, 0.0], [4.352, 1.078, 0.0], [2.982, 4.062, 0.0], [5.709, 7.839, 0.0], [2.729, 9.947, 0.0], [5.962, 1.955, 0.0], [5.926, 9.839, 0.0], [2.766, 2.062, 0.0], [2.847, 5.996, 0.0], [5.844, 5.906, 0.0], [5.802, 4.873, 1.519], [2.89, 7.029, 1.519], [7.328, 10.013, 1.519], [1.364, 1.888, 1.519], [4.192, 3.996, 1.519], [4.5, 7.906, 1.519], [1.58, 3.888, 1.519], [7.111, 8.013, 1.519], [4.309, 0.045, 1.519], [4.382, 11.857, 1.519], [4.339, 10.824, 3.038], [4.352, 1.078, 3.038], [2.982, 4.062, 3.038], [5.709, 7.839, 3.038], [2.729, 9.947, 3.038], [5.962, 1.955, 3.038], [5.926, 9.839, 3.038], [2.766, 2.062, 3.038], [2.847, 5.996, 3.038], [5.844, 5.906, 3.038], [5.802, 4.873, 4.557], [2.89, 7.029, 4.557], [7.328, 10.013, 4.557], [1.364, 1.888, 4.557], [4.192, 3.996, 4.557], [4.5, 7.906, 4.557], [1.58, 3.888, 4.557], [7.111, 8.013, 4.557], [4.309, 0.045, 4.557], [4.382, 11.857, 4.557], [4.309, 10.862, 6.11], [4.318, 1.043, 6.12], [2.944, 4.051, 5.995], [5.765, 7.833, 6.063], [2.71, 9.986, 6.116], [5.907, 1.957, 6.056], [5.899, 9.906, 6.067], [2.722, 1.987, 6.127], [2.85, 6.014, 6.099], [5.846, 5.871, 6.137], [2.899, 7.249, 7.453], [7.213, 10.172, 7.493], [1.524, 3.746, 7.46], [1.234, 1.731, 7.537], [5.75, 4.728, 7.567], [7.154, 8.177, 7.515], [4.572, 7.943, 7.604], [4.082, 3.975, 7.578], [4.317, 11.765, 7.732], [4.497, 0.169, 7.767], [2.728, 4.029, 8.916], [2.706, 6.245, 9.042], [6.319, 10.179, 9.145], [6.015, 2.027, 9.209], [5.392, 8.548, 9.232], [5.971, 5.257, 9.313], [2.657, 1.206, 9.537], [4.501, 1.015, 9.552], [4.805, 11.258, 9.545], [3.906, 9.557, 9.886], [6.964, 6.779, 9.958], [4.33, 5.932, 10.371], [1.559, 2.548, 10.568], [4.563, 0.899, 11.53], [4.53, 11.415, 11.564], [1.572, 6.15, 11.742], [4.38, 7.485, 11.835], [4.406, 4.512, 11.903], [7.218, 9.421, 11.873], [3.491, 9.47, 12.066], [6.385, 11.177, 12.768], [3.567, 2.697, 12.872], [0.564, 0.914, 12.879], [6.362, 4.446, 12.968], [6.347, 7.799, 12.957], [3.391, 6.096, 13.214], [8.318, 11.139, 14.644], [5.408, 2.67, 14.68], [2.526, 0.956, 14.665], [5.371, 9.492, 14.693], [1.547, 2.668, 14.718], [4.415, 11.145, 14.702], [4.434, 0.963, 14.709], [2.5, 4.312, 14.75], [2.48, 7.852, 14.768], [5.413, 6.077, 14.787], [7.323, 9.486, 14.812], [4.398, 7.833, 14.834], [1.46, 6.096, 14.848], [4.428, 4.352, 14.853], [6.365, 4.363, 16.573], [3.469, 2.653, 16.542], [0.569, 0.962, 16.51], [6.345, 7.804, 16.564], [3.448, 6.086, 16.589], [6.353, 11.184, 16.502], [3.446, 9.504, 16.536], [1.52, 2.667, 18.349], [4.434, 0.971, 18.345], [4.413, 11.185, 18.347], [1.503, 6.083, 18.367], [4.415, 4.374, 18.365], [7.311, 9.493, 18.36], [4.404, 7.792, 18.366], [5.409, 2.663, 18.348], [2.504, 0.967, 18.341], [8.293, 11.184, 18.345], [5.402, 6.077, 18.365], [2.504, 4.368, 18.358], [5.393, 9.492, 18.356], [2.492, 7.79, 18.365], [6.362, 4.375, 20.167], [3.463, 2.675, 20.161], [0.562, 0.978, 20.156], [6.353, 7.783, 20.166], [3.453, 6.079, 20.17], [6.351, 11.184, 20.156], [3.448, 9.485, 20.166], [1.521, 2.681, 21.974], [4.428, 0.982, 21.968], [4.405, 11.183, 21.965], [1.508, 6.08, 21.972], [4.418, 4.382, 21.975], [7.31, 9.485, 21.968], [4.411, 7.778, 21.97], [5.406, 2.676, 21.97], [2.506, 0.98, 21.967], [8.297, 11.182, 21.96], [5.399, 6.076, 21.966], [2.501, 4.376, 21.974], [5.395, 9.48, 21.963], [2.493, 7.774, 21.97], [6.362, 4.374, 23.781], [3.462, 2.681, 23.782], [0.563, 0.984, 23.776], [6.355, 7.78, 23.779], [3.448, 6.077, 23.794], [6.348, 11.187, 23.768], [3.445, 9.479, 23.769]]}, "structure_relaxed_in_r2scan": {"lattice_angstrom": [[5.808, 0.0, 0.0], [2.884, 11.902, 0.0], [0.965, 1.735, 40.103]], "species": ["B", "B", "B", "B", "B", "B", "B", "B", "B", "B", "B", "B", "B", "B", "Lu", "Lu", "Lu", "Lu", "Lu", "Lu", "Lu", "O", "O", "O", "O", "O", "Ga", "O", "Ga", "Ga", "Ga", "Lu", "Ga", "O", "O", "O", "O", "O", "O", "Ga", "O", "O", "Ga", "O", "O", "O", "Ga", "Ga", "Ga", "O", "Ga", "Ga", "Ga", "Ga", "O", "O", "O", "O", "O", "O", "Ga", "Ga", "Ga", "Ga", "O", "O", "O", "O", "O", "O", "Ga", "Ga", "Ga", "Ga", "O", "O", "O", "O", "O", "O", "Ga", "Ga", "Ga", "Ga", "O", "O", "O", "O", "O", "O", "Ga", "Ga", "Ga", "Ga", "O", "O", "O", "O", "O", "O", "Ga", "Ga", "Ga", "Ga", "O", "O", "O", "O", "O", "O", "Ga", "Ga", "Ga", "Ga", "O", "O", "O", "O", "O", "O", "Ga", "Ga", "Ga", "Ga", "O", "O", "O", "O", "O", "O", "Ga", "Ga", "Ga", "Ga", "O", "O", "O", "O", "O", "O", "Ga", "Ga", "O", "Ga", "Ga", "O", "O", "O", "O", "O", "Ga", "O", "O", "O", "Ga", "O", "O", "Ga", "Ga", "O", "Ga", "Lu", "Ga", "O", "O", "O", "O", "O", "O", "Lu", "Lu", "Lu", "Lu", "Lu", "Lu", "Lu", "B", "B", "B", "B", "B", "B", "B", "B", "B", "B", "B", "B", "B", "B", "Lu", "Lu", "Lu", "Lu", "Lu", "Lu", "Lu", "B", "B", "B", "B", "B", "B", "B", "B", "B", "B", "B", "B", "B", "B", "Lu", "Lu", "Lu", "Lu", "Lu", "Lu", "Lu", "B", "B", "B", "B", "B", "B", "B", "B", "B", "B", "B", "B", "B", "B", "Lu", "Lu", "Lu", "Lu", "Lu", "Lu", "Lu"], "cartesian_positions_angstrom": [[7.327, 9.446, -14.593], [4.438, 4.338, -14.589], [4.43, 7.753, -14.563], [4.418, 11.143, -14.476], [4.436, 0.916, -14.481], [1.512, 6.027, -14.473], [6.347, 7.747, -14.45], [3.439, 9.46, -14.456], [6.363, 4.338, -14.441], [1.513, 2.631, -14.419], [3.443, 6.038, -14.416], [0.561, 0.942, -14.437], [6.362, 11.134, -14.446], [3.438, 2.625, -14.39], [2.534, 7.794, -12.727], [2.556, 0.834, -12.661], [5.296, 2.654, -12.666], [5.299, 6.032, -12.646], [5.375, 9.444, -12.657], [2.569, 4.344, -12.594], [8.337, 11.207, -12.572], [7.324, 9.556, -11.738], [4.52, 4.324, -11.671], [4.426, 7.803, -11.489], [4.389, 11.099, -11.287], [4.372, 0.824, -11.256], [1.418, 2.297, -10.504], [1.977, 4.149, -10.449], [1.574, 6.204, -10.432], [7.416, 8.82, -10.035], [4.373, 10.851, -9.409], [4.873, 7.67, -9.358], [4.404, 1.121, -9.386], [5.849, 9.719, -9.164], [5.944, 5.892, -9.174], [2.837, 2.114, -9.102], [3.04, 6.116, -9.068], [5.974, 2.058, -9.084], [2.823, 9.862, -9.056], [3.018, 4.144, -8.921], [4.327, 0.07, -7.8], [4.399, 11.835, -7.786], [5.858, 4.889, -7.651], [4.26, 3.997, -7.56], [7.025, 8.072, -7.468], [1.626, 3.894, -7.545], [1.399, 1.846, -7.591], [7.267, 10.048, -7.566], [2.699, 7.032, -7.459], [4.28, 7.935, -7.38], [4.322, 10.886, -6.16], [4.37, 0.997, -6.162], [2.997, 4.026, -6.032], [5.665, 7.851, -6.08], [2.688, 10.074, -6.087], [5.985, 1.88, -6.103], [5.899, 9.912, -6.079], [2.791, 2.021, -6.1], [2.789, 5.928, -6.016], [5.826, 5.892, -6.094], [5.802, 4.873, -4.557], [2.89, 7.029, -4.557], [7.328, 10.013, -4.557], [1.364, 1.888, -4.557], [4.192, 3.996, -4.557], [4.5, 7.906, -4.557], [1.58, 3.888, -4.557], [7.111, 8.013, -4.557], [4.309, 0.045, -4.557], [4.382, 11.857, -4.557], [4.339, 10.824, -3.038], [4.352, 1.078, -3.038], [2.982, 4.062, -3.038], [5.709, 7.839, -3.038], [2.729, 9.947, -3.038], [5.962, 1.955, -3.038], [5.926, 9.839, -3.038], [2.766, 2.062, -3.038], [2.847, 5.996, -3.038], [5.844, 5.906, -3.038], [5.802, 4.873, -1.519], [2.89, 7.029, -1.519], [7.328, 10.013, -1.519], [1.364, 1.888, -1.519], [4.192, 3.996, -1.519], [4.5, 7.906, -1.519], [1.58, 3.888, -1.519], [7.111, 8.013, -1.519], [4.309, 0.045, -1.519], [4.382, 11.857, -1.519], [4.339, 10.824, 0.0], [4.352, 1.078, 0.0], [2.982, 4.062, 0.0], [5.709, 7.839, 0.0], [2.729, 9.947, 0.0], [5.962, 1.955, 0.0], [5.926, 9.839, 0.0], [2.766, 2.062, 0.0], [2.847, 5.996, 0.0], [5.844, 5.906, 0.0], [5.802, 4.873, 1.519], [2.89, 7.029, 1.519], [7.328, 10.013, 1.519], [1.364, 1.888, 1.519], [4.192, 3.996, 1.519], [4.5, 7.906, 1.519], [1.58, 3.888, 1.519], [7.111, 8.013, 1.519], [4.309, 0.045, 1.519], [4.382, 11.857, 1.519], [4.339, 10.824, 3.038], [4.352, 1.078, 3.038], [2.982, 4.062, 3.038], [5.709, 7.839, 3.038], [2.729, 9.947, 3.038], [5.962, 1.955, 3.038], [5.926, 9.839, 3.038], [2.766, 2.062, 3.038], [2.847, 5.996, 3.038], [5.844, 5.906, 3.038], [5.802, 4.873, 4.557], [2.89, 7.029, 4.557], [7.328, 10.013, 4.557], [1.364, 1.888, 4.557], [4.192, 3.996, 4.557], [4.5, 7.906, 4.557], [1.58, 3.888, 4.557], [7.111, 8.013, 4.557], [4.309, 0.045, 4.557], [4.382, 11.857, 4.557], [4.311, 10.857, 6.122], [4.327, 1.052, 6.128], [2.946, 4.046, 6.015], [5.771, 7.836, 6.094], [2.708, 9.995, 6.084], [5.929, 1.943, 6.052], [5.903, 9.905, 6.042], [2.728, 1.993, 6.098], [2.859, 6.014, 6.087], [5.85, 5.872, 6.127], [2.928, 7.24, 7.466], [7.214, 10.169, 7.488], [1.537, 3.761, 7.472], [1.242, 1.714, 7.571], [5.761, 4.735, 7.585], [7.189, 8.185, 7.475], [4.588, 7.96, 7.616], [4.101, 3.974, 7.551], [4.291, 11.741, 7.733], [4.472, 0.161, 7.742], [2.761, 4.026, 8.927], [2.702, 6.239, 9.031], [6.3, 10.196, 9.119], [5.965, 2.041, 9.164], [5.414, 8.562, 9.307], [5.921, 5.315, 9.307], [2.61, 1.256, 9.449], [4.464, 1.003, 9.549], [4.762, 11.247, 9.575], [3.916, 9.52, 9.932], [6.964, 6.796, 9.962], [4.279, 5.905, 10.397], [1.486, 2.523, 10.531], [4.523, 0.895, 11.489], [4.524, 11.442, 11.536], [1.587, 6.155, 11.705], [4.396, 7.471, 11.804], [4.401, 4.517, 11.909], [7.226, 9.416, 11.866], [3.486, 9.467, 12.138], [6.387, 11.168, 12.749], [3.579, 2.7, 12.874], [0.534, 0.91, 12.882], [6.35, 4.445, 12.962], [6.352, 7.797, 12.932], [3.398, 6.086, 13.197], [8.308, 11.146, 14.607], [5.408, 2.67, 14.618], [2.514, 0.966, 14.641], [5.38, 9.484, 14.65], [1.553, 2.653, 14.657], [4.424, 11.163, 14.687], [4.424, 0.968, 14.693], [2.495, 4.305, 14.704], [2.475, 7.823, 14.75], [5.399, 6.077, 14.745], [7.32, 9.474, 14.8], [4.41, 7.801, 14.817], [1.472, 6.083, 14.822], [4.426, 4.348, 14.854], [6.363, 4.357, 16.558], [3.463, 2.642, 16.53], [0.56, 0.954, 16.489], [6.352, 7.787, 16.547], [3.449, 6.082, 16.58], [6.357, 11.174, 16.484], [3.457, 9.501, 16.511], [1.523, 2.662, 18.337], [4.429, 0.973, 18.356], [4.417, 11.178, 18.347], [1.509, 6.074, 18.374], [4.411, 4.359, 18.377], [7.317, 9.487, 18.354], [4.414, 7.788, 18.36], [5.392, 2.656, 18.347], [2.504, 0.966, 18.353], [8.288, 11.176, 18.347], [5.4, 6.074, 18.374], [2.498, 4.36, 18.37], [5.393, 9.484, 18.359], [2.491, 7.784, 18.366], [6.36, 4.369, 20.173], [3.456, 2.67, 20.178], [0.563, 0.969, 20.162], [6.359, 7.779, 20.176], [3.453, 6.075, 20.186], [6.352, 11.176, 20.168], [3.454, 9.479, 20.173], [1.516, 2.68, 21.982], [4.429, 0.979, 21.988], [4.409, 11.183, 21.982], [1.51, 6.072, 21.982], [4.42, 4.371, 22.001], [7.317, 9.476, 21.975], [4.421, 7.774, 21.985], [5.4, 2.672, 21.987], [2.502, 0.972, 21.99], [8.294, 11.178, 21.977], [5.399, 6.076, 21.981], [2.49, 4.369, 22.005], [5.395, 9.471, 21.974], [2.492, 7.774, 21.994], [6.356, 4.374, 23.819], [3.462, 2.681, 23.825], [0.564, 0.977, 23.807], [6.358, 7.779, 23.816], [3.454, 6.067, 23.832], [6.347, 11.184, 23.808], [3.451, 9.47, 23.811]]}}], "notes_on_the_results": {"notes": ["in cell 1 one or more of the contact's atoms have at least four O neighbours, as in their oxide, which the mixed layer's thickness can miss; the barrier is that of this reacted interface", "in cell 1 the two interfaces together hold much more O than the semiconductor's formula gives, as the search could add and remove atoms; a real contact with less O to draw on could have another barrier", "at electron barriers under 0.31 eV the Fermi level is inside r²SCAN's own conduction band, whose electrons may hold the barrier up", "in its cell the two crystals have mixed, so the interface isn't abrupt: the barrier there is that of the mixed layer found, and not of the contact's own crystal and face, and the interface energy includes the heat of that reaction, as far as this thin cell and short search let it go", "the search could add or remove atoms at the chemical potentials given, as if from a reservoir, and the interface energy includes what that gained; had the two crystals been their only source, with pure elements left over, the same cells would give 0.49 J/m², or less if those elements reacted in turn", "the valence edge is the highest level on the k-mesh, without spin–orbit coupling, so the gap and the hole barrier may be a little over this method's converged values", "the bulk lattices, and any relaxation that isn't's, with its printed forces, are from older builds, which hold a lanthanide's 4f shell in the core by other PAW files: pslibrary's, with an added f projector"]}, "run_times": ["structure search with the learned potential PET-MAD (239 atoms): 1,453 s on 16 vCPUs (AMD EPYC).", "r²SCAN relaxation (239 atoms): 2,163 s on 16 vCPUs (AMD EPYC).", "r²SCAN single point of a contact's cell (239 atoms): 180 s on 32 vCPUs (Intel Xeon).", "r²SCAN single point of the bulk semiconductor in the DFT code (10 atoms): 6 s on 16 vCPUs (AMD EPYC).", "r²SCAN single points of the bulk references in the DFT code, 6 runs (2 to 12 atoms): 6 to 16 s each on 8 vCPUs (AMD EPYC, Intel Xeon)."]}